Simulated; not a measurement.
{"formula": "Ba3Zn6Si4TeO20", "space_group": "C2/m", "property": "surface energy and band edges", "of": {"face": "(1 0 0)", "terminations": ["2 O, with O at 0.31 Å beneath it as cut", "3 O, with BaZn2Te at 1.08 Å beneath it as cut"]}, "method": {"name": "r²SCAN on a slab, with HSE06 for the band edges that are marked so", "program": "dft", "known_error": "In our tests on ten faces, ionisation energies were on average 0.4 eV off in HSE06 and 0.8 in r²SCAN, and up to 1.1 and 1.7 too low (MgO), and seven faces' affinities 0.3 and 0.4 eV off on average, and up to 0.9 and 1.2; the surface energy is untested."}, "notes": ["The band edges are the crystal's own, and leave out the face's states in the gap, which either side may hold.", "The slab's two sides differ, so its energy and stress are their means, and any pair of numbers is in the order of the terminations.", "The slab is bare and stoichiometric. A learned potential (PET-OMat) chose its cut and starting positions, from which r²SCAN relaxed it, with its middle held. A reconstruction may have been missed.", "The values leave out spin–orbit coupling.", "The remaining notes are on the crystal's structure and ground state.", "The gap in r²SCAN is typically 20 to 30% too narrow, by our tests."], "structure": {"cell": {"a": 15.968, "b": 11.499, "c": 5.139, "beta": 107.24}, "sites": [["Ba", "2a", 0, 0, 0], ["Ba", "4i", 0.2873, 0, 0.2514], ["Zn", "4h", 0, 0.3444, 0.5], ["Zn", "8j", 0.1435, 0.2798, 0.1717], ["Si", "8j", 0.1498, 0.131, 0.6575], ["Te", "2b", 0, 0.5, 0], ["O", "4i", 0.1101, 0, 0.5346], ["O", "4i", 0.4298, 0, 0.633], ["O", "8j", 0.0707, 0.3818, 0.8931], ["O", "8j", 0.09, 0.2258, 0.4488], ["O", "8j", 0.141, 0.1362, 0.9639], ["O", "8j", 0.2493, 0.3657, 0.3406]], "relaxed_in": "r²SCAN", "starting_structure": "a calculated one from the Materials Project", "slab": {"atoms": 102, "thickness_A": 22.9, "surface_cell": {"a": 5.14, "b": 11.5, "gamma": 90.0}}}, "values": {"mean_surface_energy_J_per_m2": 1.05, "ionisation_energy_eV": [7.34, 6.66], "electron_affinity_eV": [3.87, 3.2], "ionisation_energy_hse06_eV": [8.26, 7.56], "electron_affinity_hse06_eV": [3.55, 2.85], "filled_surface_states_above_valence_top_eV": 0.98, "mean_tensile_surface_stress_averaged_over_directions_N_per_m": -0.1, "outer_atoms_move_out_from_slab_middle_A": [{"O": -0.14}, {"O": {"least": -0.19, "greatest": -0.04}}]}, "ground_state": {"method": "r²SCAN", "program": "dft", "energy_above_hull_meV_per_atom": 0, "magnetic_order": "none"}, "notes_on_the_results": {"notes": ["The cut breaks 10.2 Ba–O (2.53 to 2.92 Å) and 6.8 Zn–O (1.95 to 2.05 Å) bonds per nm², besides 5.1 Ba–O (3.36 to 3.49 Å) contacts, for the two new faces together."]}, "run_times": {"this_property": ["The learned potential PET-OMat, first guess at the structure, which DFT may not use (34 atoms): 18 s on 4 vCPUs (Intel Xeon).", "The learned potential PET-OMat, screening and relaxations of candidate slabs, 5 runs: from 1.9 min (at most 128 atoms, 1 face) to 20 min (at most 128 atoms, 13 faces) on 16 vCPUs (AMD EPYC), summing to 35 min.", "r²SCAN single point, 26 runs: from 17 s (68 atoms, 3 k-points, cell with vacuum) to 16 min (170 atoms, 36 k-points, cell with vacuum) on 16 vCPUs (Intel Xeon), summing to 80 min.", "r²SCAN single point (34 atoms, 32 k-points): 22 s on 4 vCPUs (Intel Xeon).", "r²SCAN relaxation in a fixed cell, 9 runs (cell with vacuum): from 48 s (68 atoms, 8 k-points, 5 steps) to 10 min (102 atoms, 32 k-points, 6 steps) on 16 vCPUs (Intel Xeon), summing to 22 min.", "r²SCAN single point with band energies, 4 runs (102 atoms, cell with vacuum): from 2.7 min (8 k-points, bands at 18 k-points) to 8.0 min (66 k-points, bands at 22 k-points) on 16 vCPUs (Intel Xeon), summing to 18 min.", "r²SCAN single point with band energies, 2 runs (34 atoms, bands at 1 k-point): 12 s (12 k-points) and 14 s (18 k-points) on 4 vCPUs (Intel Xeon).", "HSE06 single point with band energies (34 atoms, 12 k-points, bands at 1 k-point): 27 s on 16 vCPUs (AMD EPYC).", "HSE06 single point, 4 runs (68 atoms, cell with vacuum): from 1.7 min (3 k-points) to 8.3 min (12 k-points) on 16 vCPUs (Intel Xeon), summing to 15 min.", "Together these used 45 vCPU-hours.", "These runs were for 6 cuts of its faces together."]}}